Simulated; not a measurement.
{"material": "amorphous Sn₈₀Si₁₂Zn₈ oxide", "nominal_atomic_percent": {"O": 65.75, "Si": 4.11, "Sn": 27.4, "Zn": 2.74}, "how_its_cells_were_made": "The learned potential PET-MAD-S 1.6 cooled 6 melts of about 99 atoms (starting temperature 3200 to 3600 K) at 70 to 79 K/ps, with its pressure corrected to DFT's, to 45% of their starting temperature, and then to 300 K in a few ps. VASP, in r²SCAN+rVV10 without spin, then relaxed each glass's atoms and volume at 0 K. Springs kept the hot anions from pairing. So fast a quench leaves more disorder than a real glass has, and the composition may really crystallise or unmix.", "cell": "Number 6 of 6. One cell's values scatter about the glass's.", "atoms_in_the_cell": {"O": 65, "Si": 4, "Sn": 27, "Zn": 3}, "structure": {"method": "A learned potential's quench, last relaxed in r²SCAN+rVV10 by our DFT code.", "cubic_cell_side_angstrom": 10.707, "positions_angstrom": {"O": [[9.61, 9.64, 3.69], [9.92, 5.68, 4.73], [5.98, 10.02, 9.16], [1.21, 4.29, 5.7], [3.27, 6.64, 9.49], [1.81, 0.51, 4.06], [3.41, 4.44, 0.72], [3.39, 9.28, 5.92], [0.69, 9.25, 6.68], [4.58, 8.49, 3.33], [5.6, 5.81, 9.8], [8.14, 4.74, 3.05], [10.41, 5.93, 2.1], [0.91, 6.17, 10.41], [8.43, 2.24, 1.51], [4.92, 8.3, 0.41], [4.1, 3.25, 3.13], [4.27, 2.54, 9.46], [7.05, 9.55, 4.06], [1.4, 1.53, 6.82], [0.02, 8.65, 1.42], [1.61, 8.03, 4.06], [10.03, 8.56, 9.66], [6.67, 9.49, 6.56], [6.81, 1.99, 3.54], [1.61, 2.93, 2.24], [2.67, 9.88, 1.96], [8.57, 3.51, 5.37], [9.96, 4.19, 7.12], [7.23, 7.76, 8.9], [9.31, 0.76, 5.56], [2.36, 0.88, 10.57], [10.41, 3.56, 10.16], [10.52, 3.16, 4.08], [4.48, 1.01, 1.66], [6.27, 2.18, 6.89], [3.74, 0.68, 7.72], [5.8, 4.38, 5.02], [7.06, 5.42, 7.31], [5.88, 3.64, 1.25], [8.97, 7.84, 6.11], [8.94, 1.88, 8.1], [8.28, 7.2, 3.12], [6.08, 7.08, 5.14], [4.88, 5.75, 2.58], [2.04, 3.82, 8.92], [7.69, 3.74, 9.21], [2.56, 7.21, 1.38], [4.87, 7.52, 7.37], [3.39, 6.5, 5.27], [1.05, 6.69, 7.44], [8.11, 8.46, 0.61], [6.65, 10.38, 1.63], [8.98, 9.84, 7.78], [9.21, 0.26, 10.48], [6.87, 1.51, 10.15], [0.62, 0.57, 8.97], [0.47, 0.44, 1.7], [2.15, 5.26, 3.15], [3.36, 2.55, 5.42], [4.21, 4.48, 7.52], [4.79, 0.45, 4.88], [9.5, 6.23, 8.71], [1.92, 8.77, 9.98], [8.38, 5.78, 0.42]], "Si": [[10.28, 4.23, 5.45], [9.28, 5.92, 3.26], [2.21, 7.29, 10.54], [4.55, 4.28, 1.91]], "Sn": [[5.54, 1.23, 8.57], [2.9, 0.57, 5.77], [10.33, 0.65, 7.26], [2.4, 1.21, 1.81], [0.53, 10.12, 10.62], [8.65, 2.84, 3.44], [5.12, 7.8, 9.28], [8.11, 9.12, 2.45], [8.88, 2.29, 10.15], [6.4, 1.73, 1.45], [2.11, 3.54, 4.12], [2.03, 7.8, 6.05], [8.43, 9.72, 5.54], [0.85, 9.63, 3.07], [10.16, 7.97, 7.72], [5.32, 9.1, 5.15], [9.81, 7.09, 0.47], [2.34, 1.78, 8.79], [5.04, 5.73, 6.34], [0.33, 4.87, 8.71], [7.96, 9.62, 9.61], [3.97, 4.6, 9.46], [4.66, 9.7, 1.7], [7.89, 3.45, 7.22], [7.55, 5.72, 9.38], [5.3, 2.46, 4.84], [3.23, 6.89, 3.21]], "Zn": [[1.33, 4.79, 1.41], [6.55, 5.81, 3.65], [7.2, 7.45, 6.84]]}}, "density": {"method": "The volume that VASP's r²SCAN+rVV10 gave after the learned potential's quench.", "known_error": "It was 4% from the measured density (root mean square) in 45 oxide glasses and dense films.", "g_per_cm3": 6.16}, "thermal_conductivity": {"method": "Calculated by the harmonic theory of Allen and Feldman, in r²SCAN+rVV10 without spin, by our plane-wave PAW DFT code. That relaxed the cell's atoms again at its volume, to 0.003 eV/Å, and found its force constants by perturbation theory, at 500 eV and Γ. They were interpolated to 4×4×4 wavevectors, with the long-ranged forces of the Born charges. A mode's diffusivity sums its couplings to the others by the heat flux, and we gave that sum's delta function a Gaussian's standard deviation of 1.2 meV, which is four spacings of the lower half of the modes. The modes have Bose–Einstein statistics, and the structure is frozen at every temperature. Anharmonicity, the long free paths of sound waves, any electrons' heat and a film's interfaces are left out.", "known_error": "It usually reads low, and it failed its check on films. For about 55 bulk oxide glasses at room temperature, it gave a median 0.8 of the measured value, and 0.65 to 1.1 for eight in ten. About a quarter of those were measured as diffusivities, which we multiplied by our own heat capacities. For 19 oxide and nitride films the median was 0.8 too, but that range was 0.5 to 1.6, and it predicted the changes between one laboratory's films no better than assuming none. In–Zn and In–Ga–Zn oxides read 0.45 to 0.75, and no oxide of Hf or Zr could be checked. Other temperatures are nearly unchecked, and the cold values can be much lower still, as Si₃N₄'s was at 100 K.", "at_300_k_w_per_m_k": 0.759, "along_x_y_and_z_at_300_k_w_per_m_k": [0.774, 0.741, 0.762], "by_temperature_w_per_m_k": {"100 K": 0.404, "150 K": 0.543, "200 K": 0.641, "250 K": 0.71, "300 K": 0.759, "400 K": 0.82, "500 K": 0.853, "600 K": 0.874}}, "dielectric_response": {"method": "Perturbation theory in r²SCAN+rVV10 by our DFT code, on a shifted 2×2×2 mesh, with the ions' part from the harmonic modes at Γ. One soft mode can dominate that part in a cell.", "known_error": "These weren't themselves checked against measurements. In 356 oxide cells both constants were a median 2% above those of a method in VASP, whose static constant erred by about 25% against measured oxides. That one was 1.6 to 1.8 times too high for five of nine films with much La or Zr, and only 0.4 to 0.6 of the four highest measured constants, those of Nb₂O₅, SrTa₂O₆, LaLuO₃ and a bismuth borate.", "electronic_dielectric_constant": 4.12, "static_dielectric_constant": 14.3, "mean_born_charges_e": {"O": -2.03, "Si": 3.38, "Sn": 4.12, "Zn": 2.33}}, "run_times": ["r²SCAN+rVV10 relaxation, perturbation theory with a field and Allen–Feldman sums in our DFT code (99 atoms): 757 s on 16 vCPUs (AMD EPYC)."]}